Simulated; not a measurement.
{"formula": "AgFeV2O7", "space_group": "P-1", "property": "lattice thermal conductivity", "of": {"temperature_K": 300}, "method": {"name": "the phonons' Boltzmann equation with three-phonon, four-phonon and isotope scattering but none by spins, and wave-like tunnelling between branches, on forces from r²SCAN+U", "program": "The DFT code, phono3py 4.13 and FourPhonon 1.3, with our own scripts for the force constants", "known_error": "In our test of r²SCAN near 300 K on 7 crystals with such strongly damped phonons, it was typically a factor of 1.4 from the measured value, and mostly too low. None of those was a metal or a magnet, or held hydrogen."}, "notes": ["The conductivity is a mean over directions, for the perfect lattice as it is at 0 K, whether or not that survives to this temperature.", "The force constants were fitted to the forces in 70 randomly displaced supercells, with Born charges found by perturbation theory with PBEsol+U, on the crystal as relaxed in that, with a U of 3.5 eV on Fe and 2.4 eV on V.", "The forces are those of the antiferromagnetic state that was calculated, at 0 K. Heat that the spins carry is left out, and so is their scattering of phonons. That scattering would lower the lattice's part, above all where the spins are disordered. In our test at 300 K, MnF₂, MnO and MnTe, and NiO and Fe₂O₃ with a U, came out at 0.7 to 1.4 times their measured conductivities, but Cr₂O₃ at 3.4 times.", "The strongest bonds set the cubic forces' share, which says little of a loosely held atom.", "The carriers' medians are weighted by the heat that each mode carries, and that of the free path needn't be the product of the other two. These medians follow whichever modes still carry the heat, so more scattering can raise them.", "Branches are counted from the lowest at each wavevector.", "The phonons' mesh has 315 wavevectors, and a listed mode's share of the heat is that of all its equivalent wavevectors together. The modes nearest Γ also stand for the longer waves that the mesh misses, so their shares, and those of the lowest frequencies, depend on the mesh. The four-phonon rates are sampled at random, so the lifetime and share of a mode that is scattered mostly that way can be far off.", "Tunnelling between branches is in the conductivity, and is left out of the shares of the heat and of the medians.", "The heat capacity and the diffusivity too are the vibrations' alone.", "Wavevectors q are in the reciprocal axes of the conventional cell.", "The remaining notes are on the crystal's structure and ground state.", "In our tests on oxides, the gap in r²SCAN with a U missed measured ones by 0.5 eV on average, and was about as often too wide as too narrow.", "r²SCAN+U can choose the wrong magnetic order, or give one to a crystal that really has none."], "caution": "Some of these results are doubtful; see the notes after them.", "structure": {"cell": {"a": 5.617, "b": 7.456, "c": 7.65, "alpha": 64.89, "beta": 89.55, "gamma": 78.83}, "sites": [["Ag", "2i", 0.1682, 0.3363, 0.4601], ["Fe", "2i", 0.1756, 0.3182, 0.9756], ["V", "2i", 0.2975, 0.7817, 0.2467], ["V", "2i", 0.3053, 0.7767, 0.7127], ["O", "2i", 0.08, 0.6544, 0.2271], ["O", "2i", 0.1018, 0.635, 0.8605], ["O", "2i", 0.2087, 0.0156, 0.6609], ["O", "2i", 0.2238, 0.0241, 0.0899], ["O", "2i", 0.3215, 0.7516, 0.4894], ["O", "2i", 0.4114, 0.3013, 0.1749], ["O", "2i", 0.4287, 0.329, 0.794]], "relaxed_in": "r²SCAN+U (U = 2.5 eV on Fe and 1 eV on V)", "starting_structure": "a measured one from the Crystallography Open Database"}, "values": {"conductivity_W_per_m_K": 1.7, "conductivity_by_axis_W_per_m_K": {"a": 1.7, "b": 1.7, "c": 1.6}, "principal_conductivities_W_per_m_K": [1.6, 1.7, 1.8], "isotopically_pure_conductivity_W_per_m_K": 1.7, "conductivity_in_100_nm_grains_W_per_m_K": 1.6, "conductivity_by_axis_within_one_100_nm_grain_W_per_m_K": {"a": 1.6, "b": 1.5, "c": 1.6}, "frequency_below_which_heat_is_carried_in_100_nm_grains_cm-1": {"50%": 95, "90%": 344}, "percent_of_heat_by_the_lowest_three_branches_in_100_nm_grains": 32, "lattice_thermal_diffusivity_mm2_per_s": 0.69, "isochoric_heat_capacity_MJ_per_m3_K": 2.44, "heat_carriers": {"median_free_path_nm": 2.1, "median_speed_km_per_s": 1.9, "median_lifetime_ps": 1.3, "percent_of_heat_capacity_that_carries_half_the_heat": 3.9}, "frequency_below_which_heat_is_carried_cm-1": {"50%": 81, "90%": 331}, "percent_of_heat_by_frequency_cm-1": {"0 to 100": 56, "100 to 200": 21, "200 to 300": 10, "300 to 400": 5, "400 to 500": 2, "500 to 600": 0, "600 to 700": 0, "700 to 800": 2, "over 800": 4}, "percent_of_heat_by_branch": {"1": 12, "2": 19, "3": 8, "4": 5, "5": 3, "6": 2, "7 to 66": 51}, "modes_that_carry_the_most_heat": [{"branch": 2, "at": "q = (0, 1/7, 0)", "equivalent_wavevectors": 2, "frequency_cm-1": 18, "speed_km_per_s": 2.5, "lifetime_ps": 33, "percent_of_heat": 2.8}, {"branch": 1, "at": "q = (0, 1/7, 1/5)", "equivalent_wavevectors": 2, "frequency_cm-1": 24, "speed_km_per_s": 2.9, "lifetime_ps": 15, "percent_of_heat": 2.3}, {"branch": 2, "at": "q = (1/9, 1/7, 0)", "equivalent_wavevectors": 2, "frequency_cm-1": 31, "speed_km_per_s": 3.3, "lifetime_ps": 14, "percent_of_heat": 2.2}, {"branch": 3, "at": "q = (1/9, 0, 0)", "equivalent_wavevectors": 2, "frequency_cm-1": 38, "speed_km_per_s": 4.8, "lifetime_ps": 6.8, "percent_of_heat": 2.0}, {"branch": 2, "at": "q = (0, 1/7, 1/5)", "equivalent_wavevectors": 2, "frequency_cm-1": 28, "speed_km_per_s": 2.8, "lifetime_ps": 12, "percent_of_heat": 1.8}, {"branch": 1, "at": "q = (1/9, 0, 0)", "equivalent_wavevectors": 2, "frequency_cm-1": 15, "speed_km_per_s": 2.6, "lifetime_ps": 18, "percent_of_heat": 1.6}, {"branch": 2, "at": "q = (0, 0, 1/5)", "equivalent_wavevectors": 2, "frequency_cm-1": 32, "speed_km_per_s": 3.0, "lifetime_ps": 9.6, "percent_of_heat": 1.5}, {"branch": 1, "at": "q = (0, 1/7, 0)", "equivalent_wavevectors": 2, "frequency_cm-1": 14, "speed_km_per_s": 2.0, "lifetime_ps": 25, "percent_of_heat": 1.4}], "heat_capacity_weighted_anharmonic_linewidth_percent_of_frequency": 4.4, "cubic_forces_at_classical_thermal_displacements_percent_of_harmonic": 16, "four_phonon_percent_of_heat_carrying_phonons_scattering": 26, "tunnelling_percent_of_conductivity": 37}, "ground_state": {"method": "r²SCAN+U", "program": "dft", "energy_above_hull_meV_per_atom": 0, "magnetic_order": "antiferromagnetic"}, "notes_on_the_results": {"notes": ["The direction of the lowest principal value lies 31° from c.", "The conductivity would be 27% higher without four-phonon scattering, and unchanged in the relaxation-time approximation.", "Our own correction for the longest sound waves, which phono3py's mesh samples poorly, gives 7% of the conductivity.", "The grains' walls are taken to scatter every phonon. The conductivity in grains includes 0.62 W/(m K) of tunnelling, which was calculated again with the walls' scattering added to the modes' widths. The values by axis within one grain include tunnelling.", "Tunnelling isn't calculated again for the mean values without four-phonon scattering and with one isotope of each element, but is held at 0.62 W/(m K).", "By the fitted force constants, the lowest optical mode at Γ is 48 cm⁻¹, moving the atoms mostly along c, with 70% of its kinetic energy on Ag, 14% on O and 12% on V; and the lowest mode of the waves that double the cell, at q = (0, 1/2, 0), is 34 cm⁻¹, moving the atoms mostly along c, with 86% of its kinetic energy on Ag. Under 40 cm⁻¹ the fit can be off by tens of cm⁻¹, and can hide a weak instability. A mode can be low because its atoms are heavy, so these shares needn't show which atom is held most loosely.", "At 300 K its phonons are strongly damped. Heat then also shifts their frequencies, which is left out, and can change the value by a third or more.", "A separate calculation of its harmonic spectrum, by frozen waves, found no imaginary mode at its own wavevectors."]}, "run_times": {"this_property": ["Drawing of randomly displaced supercells: 6 s on 4 vCPUs (AMD EPYC).", "r²SCAN+U single point, 74 runs (spin-polarised): from 50 s (132 atoms, 3 k-points) to 5.5 min (220 atoms, 2×2×2 k-mesh) on 16 vCPUs, summing to 2.7 h.", "PBEsol+U single point, 2 runs (44 atoms, spin-polarised): 16 s (18 k-points) and 45 s (72 k-points) on 16 vCPUs (AMD EPYC).", "PBEsol+U relaxation (44 atoms, 18 k-points, spin-polarised, 8 steps): 42 s on 16 vCPUs (AMD EPYC).", "PBEsol+U single point with band energies, 3 runs (44 atoms, 72 k-points, spin-polarised): from 78 s (bands at 60 k-points) to 87 s (bands at 78 k-points) on 16 vCPUs (AMD EPYC), summing to 4.1 min.", "PBEsol+U DFPT permittivity and Born charges with their ground state (44 atoms, 48 k-points, further k-points of its own for the field's response, spin-polarised): 7.1 min on 16 vCPUs (AMD EPYC).", "phono3py and FourPhonon, phonon Boltzmann transport with three-phonon scattering and randomly sampled four-phonon processes, after a fit of force constants to given forces (22 atoms, 315 three-phonon q-points): 17 min on 16 vCPUs (AMD EPYC).", "Together these used 52 vCPU-hours."]}}